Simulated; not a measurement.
{"formula": "As2S3", "space_group": "P2_1/c", "property": "relaxed structure and ground state", "method": {"name": "r²SCAN", "program": "dft", "in_general": "The crystal is relaxed with density functional theory in a plane-wave PAW code, using r²SCAN, a meta-GGA functional, with spin. DFT starts from a learned potential's guess (PET-MAD or PET-OMat) where that lies near the starting structure, and from the starting structure too where the guess goes far. A few collinear magnetic orders are tried wherever a moment survives, and the relaxation keeps the starting symmetry unless such an order lowers it. All this is at 0 K, for perfectly ordered crystals, without zero-point energy, spin–orbit coupling, a Hubbard U or long-range dispersion forces."}, "structure": {"cell": {"a": 4.481, "b": 10.083, "c": 12.201, "beta": 111.1}, "sites": [["As", "4e", 0.0865, 0.3092, 0.2325], ["As", "4e", 0.3701, 0.1792, 0.0172], ["S", "4e", 0.0493, 0.7148, 0.1215], ["S", "4e", 0.166, 0.1132, 0.1548], ["S", "4e", 0.391, 0.6293, 0.9019]], "relaxed_in": "r²SCAN", "starting_structure": "a measured one from the Crystallography Open Database", "before_relaxation": {"space_group": "P2_1/c", "cell": {"a": 4.256, "b": 9.577, "c": 12.191, "beta": 109.75}, "sites": [["As", "4e", 0.098, 0.3083, 0.2353], ["As", "4e", 0.374, 0.1788, 0.0132], ["S", "4e", 0.0634, 0.7065, 0.1223], ["S", "4e", 0.1627, 0.1028, 0.1526], ["S", "4e", 0.3934, 0.6213, 0.9015]]}}, "values": {"volume_Å3_per_atom": 25.71, "density_g_per_cm3": 3.18, "formation_energy_eV_per_atom": -0.168, "cohesive_energy_eV_per_atom": 3.09, "band_gap_eV": 2.32, "least_direct_gap_eV": 2.51, "magnetic_order": "none"}, "measured": ["Measured at an unlisted temperature: a = 4.256 Å, b = 9.577 Å, c = 12.191 Å and β = 109.75° (Mullen and Nowacki, Zeitschrift für Kristallographie 136, 48, 1972; COD 9008211). The relaxed volume is 10.0% larger. In the measured cell, the relaxed fractional coordinates put every atom within 0.11 Å of its measured place."], "notes_on_the_results": {"notes": ["Relaxed As₂S₃: space group P2_1/c, 20 atoms in the primitive cell, 25.71 Å³ per atom, 3.18 g/cm³", "Neighbours: As1 has 3 S (1 at 2.26, 1 at 2.28 and 1 at 2.29 Å) [AsS₃ trigonal pyramid]. As2 has 3 S (1 at 2.26, 1 at 2.28 and 1 at 2.29 Å) [AsS₃ trigonal pyramid]. S1 has 2 As at 2.29 Å (90° apart). S2 has 2 As at 2.28 Å (103° apart). S3 has 2 As at 2.26 Å (105° apart).", "The strongest bonds, judged by their lengths, form layers, and the shortest contact between those is S–S at 3.44 Å.", "DFT ends in this structure both from the starting structure and from a learned potential's guess.", "Formation energy: −0.168 eV per atom, from black As (space group Cmce, not its usual form) and orthorhombic S₈ (space group Fddd).", "Magnetism: no moments survive from a start with parallel spins.", "Band gap (r²SCAN): 2.32 eV, indirect, from a point near k = (0.43, 0, 0.02) to a point near k = (0.06, 0.26, −0.27). The least direct gap is 2.51 eV, at a point near k = (0, 0, 0.17). Here k is in the reciprocal axes of the conventional cell."]}, "run_times": {"this_calculation": ["r²SCAN single point, 2 runs (20 atoms, 20 k-points, spin-polarised): 69 s to 2.3 min each on 4 vCPUs (Intel Xeon).", "r²SCAN relaxation, 3 runs (20 atoms): from 34 s (12 k-points, 7 steps) to 53 s (84 k-points, 2 steps) on 16 vCPUs (Intel Xeon), summing to 2.2 min.", "r²SCAN relaxation (20 atoms, 12 k-points, 6 steps): 2.8 min on 4 vCPUs (Intel Xeon).", "r²SCAN single point with band energies, 4 runs (20 atoms, 20 k-points): from 6 s (bands at 15 k-points) to 25 s (bands at 76 k-points) on 16 vCPUs, summing to 73 s.", "Together these used 80 vCPU-minutes."]}}